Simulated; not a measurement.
{"formula": "MoFeP2", "space_group": "P6_3/mmc", "property": "magnetic ground state among collinear orders", "method": {"name": "r²SCAN", "program": "dft", "known_error": "On metals of V to Ni other than oxides and halides in our tests, it told rightly whether a magnet has a net moment or is an antiferromagnet in 82 of 96, made strong magnets' net moments 14% too large on average, and gave moments to 13 of 22 that have no magnetic order. Its competing phases and elements may have used any of our builds. Put on one zero, their energies agreed within 0.13 meV per atom in nine of ten, but about one magnetic run in fifty ended in another state."}, "notes": ["The moments are spins alone, and a site's is that within a sphere whose radius is about 0.4 of its atom's shortest bond.", "r²SCAN puts the magnetic metals Cr, Fe and Co too low in energy beside many of their compounds, so one that has been made can seem unstable, most of all where that element is among its competing phases.", "Plain r²SCAN's moments in the antiferromagnetic metals that we tested were about right where the measured ones are large, but 1 to 2 μB too high where those are about 2 μB or less. Plain r²SCAN also gives moments, small or large, to many metals that have no magnetic order."], "caution": "Some of these results are doubtful; see the notes after them.", "structure": {"cell": {"a": 3.24, "c": 11.803}, "sites": [["Mo", "2b", 0, 0, 0.25], ["Fe", "2a", 0, 0, 0], ["P", "4f", "1/3", "2/3", 0.1164]], "relaxed_in": "r²SCAN", "starting_structure": "a calculated one from the Alexandria database"}, "values": {"magnetic_order": "antiferromagnetic", "kind_of_order_is_decided_in_this_method": true, "net_moment_μB_per_formula_unit": 0.0, "site_moments_μB": {"Fe": [1.81, -1.81]}, "list_of_orders": [{"order": "the ground state's order (spins opposed in none of the Fe–Fe pairs at 3.24 Å and all at 5.89 Å)", "energy_meV_per_magnetic_atom": -6.2}, {"order": "spins opposed in none of the Fe–Fe pairs at 3.24 Å and half at 5.89 Å", "energy_meV_per_magnetic_atom": -1.7}, {"order": "parallel spins", "energy_meV_per_magnetic_atom": 0}, {"order": "spins opposed in 1/3 of the Fe–Fe pairs at 3.24 Å and half at 5.89 Å", "energy_meV_per_magnetic_atom": 47}]}, "ground_state": {"method": "r²SCAN", "program": "dft", "energy_above_hull_meV_per_atom": 43}, "notes_on_the_results": {"notes": ["By their coarse meshes of k-points, the list's energies can be several meV off.", "Spins are parallel out to 5.61 Å, and opposed in all of the Fe–Fe pairs at 5.90 Å and in none at 6.48 Å. The spins form alternating (001) layers, 5.9 Å apart.", "This is the lowest state found from 15 collinear starts. The list's distances and energies, per Fe, are from rougher runs with fewer k-points, on the structure relaxed from parallel spins. With the two compared states relaxed and with the full k-points, this state lies 9.9 meV per Fe below parallel spins. The list leaves out further states, from +68 up."]}}